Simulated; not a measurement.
{"formula": "Cs2NbF7", "space_group": "C2/c", "property": "relaxed structure and formation energy", "method": {"name": "r²SCAN", "program": "dft", "known_error": "On oxides and halides in our tests, it missed measured formation enthalpies by 0.07 eV per atom and volumes by 1% on average. Its competing phases and elements may have used any of our builds. Put on one zero, their energies agreed within 0.13 meV per atom in nine of ten, but about one magnetic run in fifty ended in another state."}, "notes": ["The hull is built from a list of measured and predicted phases of these elements, in the same method. Most of those were relaxed by a learned potential and then loosely by DFT, which in a few left the potential's cell as it was.", "In our tests the cohesive energies of 22 transition metals missed by 0.4 eV per atom on average, and a compound carries its elements' errors in proportion.", "A label such as F1 counts that element's sites, in the structure's order.", "The formation energy is relative to bcc Cs, bcc Nb and F₂ molecules.", "The gap of a halide in r²SCAN is typically 25 to 35% too narrow, by our tests."], "caution": "Some of these results are doubtful; see the notes after them.", "values": {"formation_energy_eV_per_atom": -3.358, "energy_above_hull_meV_per_atom": 21, "cohesive_energy_eV_per_atom": 4.75, "band_gap_eV": 5.22, "gap_is_direct": true, "least_direct_gap_eV": 5.22, "density_g_per_cm3": 4.36, "volume_Å3_per_atom": 18.73, "magnetic_order": "none", "dimensions_of_bonding": 3, "is_polar": false, "nearest_neighbours_Å": {"Nb–F": 1.94, "Cs–F": 2.92}, "neighbours": {"Cs": "10 F at 2.92 to 3.65 Å [2 more F at 3.89 to 3.95 Å]", "Nb": "7 F at 1.94 to 2.03 Å", "F1": "1 Nb at 2.03 Å and 4 Cs (2 at 2.92 and 2 at 3.65 Å)", "F2": "1 Nb at 1.94 Å and 2 Cs at 2.97 and 3.09 Å", "F3": "1 Nb at 1.97 Å and 3 Cs (1 at 3.00, 1 at 3.19 and 1 at 3.63 Å)", "F4": "1 Nb at 1.95 Å and 3 Cs (1 at 3.03, 1 at 3.13 and 1 at 3.32 Å)"}, "lowest_mixture_of_other_formulas": [{"formula": "Cs3NbF8", "space_group": "P6_3mc", "share_of_atoms": 0.6, "formation_energy_eV_per_atom": -3.311, "structure_is_by_analogy": true}, {"formula": "CsNbF6", "space_group": "R-3", "share_of_atoms": 0.4, "formation_energy_eV_per_atom": -3.428, "structure_is_from": "the Materials Project"}], "energy_above_that_mixture_meV_per_atom": 0}, "structure": {"cell": {"a": 15.099, "b": 6.98, "c": 9.544, "beta": 131.87}, "sites": [["Cs", "8f", 0.171, 0.0245, 0.2412], ["Nb", "4e", 0, 0.5551, 0.25], ["F", "4e", 0, 0.8454, 0.25], ["F", "8f", 0.0707, 0.3743, 1.0031], ["F", "8f", 0.0982, 0.3289, 0.3985], ["F", "8f", 0.1494, 0.3892, 0.8116]], "relaxed_in": "r²SCAN", "before_relaxation": {"source": "a calculated one from the Alexandria database", "space_group": "C2/c", "cell": {"a": 15.057, "b": 7.245, "c": 10.45, "beta": 131.15}, "sites": [["Cs", "8f", 0.1757, 0.0597, 0.2611], ["Nb", "4e", 0, 0.585, 0.25], ["F", "4e", 0, 0.8671, 0.25], ["F", "8f", 0.0845, 0.3502, 0.9907], ["F", "8f", 0.102, 0.3636, 0.3791], ["F", "8f", 0.1399, 0.3629, 0.7744]]}}, "notes_on_the_results": {"notes": ["DFT reaches this structure both by itself and after a learned potential has taken the relaxation's first steps. No distortion of lower symmetry was looked for, except any that an order of spins or orbitals brings, so the crystal may be unstable against one.", "The crystal lies 21 meV per atom above another structure of this formula, one built by analogy with a form of K₂NbF₇, in space group P2_1/c. That structure has a formation energy of −3.379 eV per atom and 20.1 Å³ per atom, and is listed with 40 atoms in its primitive cell. On its own mesh of k-points, that structure's gap is 5.4 eV in r²SCAN.", "No moments survive from a start with parallel spins.", "The band gap is direct, at a point near k = (0.05, 0.49, −0.01). Here k is in the reciprocal axes of the conventional cell."]}, "run_times": {"relaxation_and_ground_state": ["The learned potential PET-MAD, first guess at the structure, which DFT may not use (20 atoms): 18 s on 4 vCPUs (AMD EPYC).", "r²SCAN single point, 2 runs (20 atoms, spin-polarised): 22 s (30 k-points) and 23 s (24 k-points) on 4 vCPUs (AMD EPYC).", "r²SCAN single point (20 atoms, 120 k-points): 9 s on 16 vCPUs (AMD EPYC).", "r²SCAN relaxation, 3 runs (20 atoms): from 5 s (24 k-points, 2 steps) to 10 s (18 k-points, 8 steps) on 16 vCPUs (AMD EPYC), summing to 24 s.", "r²SCAN single point with band energies, 2 runs (20 atoms, 30 k-points): 10 s (bands at 31 k-points) and 12 s (bands at 63 k-points) on 16 vCPUs (AMD EPYC).", "r²SCAN single point with band energies (20 atoms, 30 k-points, bands at 15 k-points): 17 s on 4 vCPUs (AMD EPYC).", "Together these used 20 vCPU-minutes."]}}